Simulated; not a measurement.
{"formula": "YTaCo2Sb2", "space_group": "Pmn2_1", "property": "effective masses", "method": {"name": "r²SCAN without spin–orbit coupling or phonons, as the bare bands' conductivity masses, averaged over each edge's carriers at 300 K", "program": "The DFT code and BoltzTraP2 26.3.1", "known_error": "We have no test on the edges of a gap that may lie between d levels, whose masses depend strongly on the functional."}, "notes": ["A carrier's mass is the harmonic mean over directions.", "The distance to the next band is the least at one k-point, among the states within 0.1 eV of the edge.", "Spin–orbit coupling on its heavy atoms can change the masses markedly.", "Spin–orbit coupling splits a degenerate valence top, and can make the holes' density-of-states mass lighter.", "Coordinates of k are in the reciprocal axes of the conventional cell.", "The remaining notes are on the crystal's structure and ground state.", "r²SCAN puts the magnetic metals Cr, Fe and Co too low in energy beside many of their compounds, so one that has been made can seem unstable, most of all where that element is among its competing phases."], "caution": "Some of these results are doubtful; see the notes after them.", "structure": {"cell": {"a": 4.288, "b": 8.696, "c": 6.112}, "sites": [["Y", "2a", 0, 0.121, 0], ["Ta", "2a", 0, 0.6199, 0.0133], ["Co", "2a", 0, 0.3911, 0.2719], ["Co", "2a", 0, 0.8445, 0.2309], ["Sb", "2a", 0, 0.1381, 0.4995], ["Sb", "2a", 0, 0.6217, 0.5173]], "relaxed_in": "r²SCAN", "starting_structure": "a calculated one from the Open Quantum Materials Database"}, "values": {"electron_mass_mₑ": 1.4, "electron_masses_by_direction_mₑ": {"along c": 1.1, "along a": 1.4, "along b": 1.6}, "electron_density_of_states_mass_mₑ": 3.2, "effective_density_of_conduction_states_at_300_K_per_cm3": 1.4e+20, "conduction_bottom_at": "zone-boundary point k = (0.5, 0, 0)", "distance_to_the_next_conduction_band_eV": 0.0, "hole_mass_mₑ": 2.7, "hole_masses_by_direction_mₑ": {"along c": 1.9, "along a": 2.2, "along b": 5.9}, "hole_density_of_states_mass_mₑ": 6.5, "effective_density_of_valence_states_at_300_K_per_cm3": 4.1e+20, "valence_top_at": "zone-boundary point k = (0, 0, 0.5)", "distance_to_the_next_valence_band_eV": 0.0}, "ground_state": {"method": "r²SCAN", "program": "dft", "energy_above_hull_meV_per_atom": 86, "magnetic_order": "none"}, "notes_on_the_results": {"notes": ["Two bands meet at the conduction bottom, to within 5 meV.", "Two bands meet at the valence top, to within 5 meV.", "HSE06 puts the valence top at Γ, so the holes' masses may differ from these.", "The remaining notes are on the crystal's structure and ground state.", "Without spin–orbit coupling, a narrow gap in r²SCAN of a compound of Sb, Te, Hg or Tl can be too wide as well as too narrow."]}, "run_times": {"this_property": ["r²SCAN single point with band energies, 2 runs (12 atoms, 54 k-points): 19 s (bands at 2 k-points) and 26 s (bands at 54 k-points) on 4 vCPUs (AMD EPYC).", "r²SCAN single point with band energies, 5 runs (12 atoms, 54 k-points): from 19 s (bands at 101 k-points) to 49 s (bands at 320 k-points) on 16 vCPUs, summing to 2.8 min.", "BoltzTraP2, band interpolation and Boltzmann transport (12 atoms, 9 bands, 642 irreducible k-points): 24 s on 4 vCPUs (AMD EPYC).", "Together these used 49 vCPU-minutes."]}}